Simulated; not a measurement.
{"formula": "Cr3RuN", "space_group": "Pm-3m", "property": "optical response and colour of a metal", "method": {"name": "r²SCAN", "program": "dft", "known_error": "In our tests on 21 metals, its reflectance near 633 nm missed the measured one by 4 percentage points in the median, but by 19 to 28 in copper, TiN and AuAl₂, and in an earlier test by 38 in VN."}, "notes": ["The spectrum is that of independent particles, without local fields or spin–orbit coupling. The free electrons' damping isn't calculated, but taken as 0.1 eV. The transitions between bands are smeared by 0.1 eV, and their lifetimes, which would smooth peaks and dips, are left out.", "A reflectance is a flat surface's at normal incidence, and the colour is that of its mirror reflection in daylight. They and ε are means over polarisations. The film is free-standing and has that mean ε, and the sunlight is AM1.5G. The sphere is far smaller than the wavelength, and a value for a range is a mean over photon energy. The dip is the lowest clear local minimum from 390 to 750 nm, and its place is only rough.", "These are the figures of the magnetic order that is given, and can change much with that order. The plasma energy and colour can be far off if the moments are false. Its magnetic order, with its orbitals, has less symmetry than the structure, and so adds to any difference between polarisations. Domains, or warmth, would average that part out.", "The lowest plasmon is taken as the first energy at which ε₁ rises through zero with an ε₂ under 2, or under 5 if that zero is sharp. The strongest peak of energy loss can lie far higher. Over 8 eV ε₁ often grazes zero, so the plasmon can be many eV wide, and another zero could have counted. Its energy hasn't been tested against measurement.", "The remaining notes are on the crystal's structure and ground state.", "r²SCAN can give a metal moments that are too large, or that the real one lacks, and can choose the wrong order.", "r²SCAN puts the magnetic metals Cr, Fe and Co too low in energy beside many of their compounds, so this crystal's energy above the hull may be too high."], "caution": "The crystal's structure or ground state is in some doubt; see the notes after the results.", "values": {"unscreened_plasma_energy_of_free_electrons_eV": 3.58, "lowest_plasmon_eV": 9.83, "interband_onset_eV": null, "reflectance_percent": {"450 nm": 54, "550 nm": 63, "633 nm": 65, "650 nm": 65}, "permittivity_at_633_nm": {"ε1": -7.8, "ε2": 31}, "dip_in_reflectance": {"wavelength_nm": 410, "reflectance_percent": 50}, "interband_ε2": {"0.5 eV": 69, "0.75 eV": 48, "1 eV": 50, "1.25 eV": 46, "1.5 eV": 41, "2 eV": 30, "3 eV": 14, "5 eV": 8.8}, "plasmonic_quality_−ε1/ε2_at_633_nm": 0.25, "colour_CIELAB": {"L*": 83, "a*": 0, "b*": 7, "C*": 7}, "sunlight_absorbed_by_an_opaque_piece_percent": 36, "daylight_through_a_10_nm_film_percent": 18, "width_of_hyperbolic_range_eV": null, "absorption_of_a_small_sphere_in_water_um2_per_um3": {"400 to 700 nm": 14, "700 to 1350 nm": 3.4}, "mean_interband_ε2_from_800_to_2500_nm": 49}, "structure": {"cell": {"a": 3.892}, "sites": [["Cr", "3c", 0, 0.5, 0.5], ["Ru", "1a", 0, 0, 0], ["N", "1b", 0.5, 0.5, 0.5]], "relaxed_in": "r²SCAN", "starting_structure": "a calculated one from the Alexandria database"}, "ground_state": {"method": "r²SCAN", "program": "dft", "energy_above_hull_meV_per_atom": 192, "magnetic_order": "antiferromagnetic"}, "notes_on_the_results": {"notes": ["The free electrons' plasma energy is 3.58 eV (3.6 at 45° from c, 3.6 at 35° from a and 3.5 at 55° from a). The mean ε₁ first rises through zero at 0.72 eV, but with an ε₂ of 51 that is too damped to count as a plasmon. The lowest zero that is sharp, or has little loss, is the plasmon at 9.83 eV.", "The mean ε₂ of the transitions between bands is already over 1 at 0.3 eV, the lowest energy that is looked at, so no onset is given. A clear window, in which it stays under 1 just above the plasmon, is looked for only where the plasmon lies under 5 eV.", "At 633 nm, depending on the polarisation, the reflectance runs from 64 to 68%, a contrast of 4 points.", "The absorption of a small sphere of it in water has no strong, clear peak between 0.5 and 5 eV, but rises to 61 μm² per μm³ by 5 eV. The sphere's plasmon needs ε₁ near −3.5 and a small ε₂.", "From 2.87 eV to 3.58 eV, ε₁ is negative for one polarisation and positive for another, and that is the widest of several such stretches. But to count as hyperbolic it has to be larger in size than ε₂ in both, and no such range is 0.05 eV wide. Within that stretch it comes nearest at 3.04 eV, where ε is −2.2 + 14i at 36° from b and 1.5 + 15i at 55° from a.", "The order of its spins splits polarisations that the structure makes alike, so its contrast between polarisations and any hyperbolic range may owe something to that order, and aren't given as values.", "The remaining notes are on the crystal's structure and ground state.", "In its magnetic order, a distortion strains the crystal by up to 1.1%, which is averaged out in the structure that is given."]}, "run_times": {"this_property": ["r²SCAN single point with independent-particle optics (10 atoms, 9×9×9 k-mesh, 144 bands, k·p interpolation between the k-points, spin-polarised): 51 s on 16 vCPUs (AMD EPYC)."]}}